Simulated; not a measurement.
{"material": "amorphous SiO₂/largely crystalline HfO₂ with an oxide layer of 50% Bi and 50% Ca", "family": "dipole layers between amorphous silica and largely crystalline hafnia", "design": {"dopant": "Ca", "codopant": "Bi", "share": 50}, "added_cations_1e14_per_cm2": {"Bi": 3.63, "Ca": 3.63}, "method": "Learned potentials made this structure. NEP89 quenched the two films, and PET-MAD relaxed them, and then, with every mass set to 25 u, melted the middle of the stack at 5000 K, held it at 3200 K for 4.5 ps, cooled it to 1400 K in 9 ps and then to 100 K, and relaxed it. r²SCAN at 500 eV (PAW, Γ point, dipole correction) then relaxed it for up to 12 steps, towards 0.12 eV/Å. Atoms tagged 0 stayed where the potentials put them, and those tagged 2 moved as one body. The undoped stacks' and crystalline oxides' values were calculated beforehand in the DFT code, with the same PAW files. A threshold shift is the vacuum step of a blank, which is the same stack with a layer of HfO₂, less this stack's.", "check_against_measurements": "This method missed its check: for six elements, differences between mean shifts were 0.32 V off, where 0.25 was allowed and predicting no change gives 0.44. That supports a large change's direction, and not its size. The other quantities are unchecked. No measured shift was compared for Bi. No measured shift was compared for Ca.", "limits": "There is no silicon channel, gate metal or fixed charge, and the layer was put at the interface by hand. The potentials have no explicit long-range electrostatics. PET-MAD's energies favour large dipoles more than r²SCAN's do, so it probably exaggerates differences between layers. The slab's free faces can set its gap. The melt's height is fixed by an assumed volume for each oxide, which the added thickness mostly repeats.", "note": "This is one small glass. Its step scatters from glass to glass by 0.6 to 1.2 V, depending on the layer, so only the mean of many is a prediction. A state's shares are as the DFT code divides it among the atoms, and another division would give other shares.", "zero_of_the_shifts": "The blank only adds HfO₂ to HfO₂, which should shift nothing, yet its vacuum step lies 0.26 ± 0.05 V from that of the stack with no layer, for an unknown cause. So the zero of these shifts is unsure by about that much, and those from the blank were mostly more negative than the measured ones.", "threshold_shift_of_all_cells_V": {"mean": -0.897, "standard_error": 0.081, "cells": 127, "mean_from_the_stack_with_no_layer": -0.626}, "r2SCAN": {"vacuum_step_hafnia_less_silica_eV": 0.519, "slab_gap_eV": 3.128, "highest_filled_state_shares": {"O": 0.95, "Si": 0.0, "Hf": 0.05, "Bi": 0.0, "Ca": 0.0}, "lowest_empty_state_shares": {"O": 0.49, "Si": 0.04, "Hf": 0.04, "Bi": 0.25, "Ca": 0.19}, "threshold_shift_V": -1.941, "largest_force_left_eV_per_angstrom": 0.063, "dopants": {"Bi": {"effective_coordination_number": 3.87, "oxygen_bond_angstrom": 2.192, "share_of_its_oxygens_on_Si": 0.2, "share_of_its_oxygens_on_Hf": 0.73}, "Ca": {"effective_coordination_number": 4.51, "oxygen_bond_angstrom": 2.313, "share_of_its_oxygens_on_Si": 0.67, "share_of_its_oxygens_on_Hf": 0.27}}, "Si_O_Si_bridges": 43, "oxygens_on_one_Si": 10, "O_O_bonds": 0}, "structure_from_the_learned_potentials": {"cell_angstrom": [10.5, 10.5, 29.0], "elements": "O O Si O O O O O O Si Si O Si Si Si O O O Si O O O Si O O O Si Si O O Si O O O Si O Si O O Si O O O O O Si O Si O Si Si O O Si Si Si O O O O O Si O O O O Si Si O O O O Hf Hf O Hf O O Hf O Hf O O Hf Hf O Hf O Hf O O O O O O Hf O O O O O Hf O Hf O O Hf Hf O O Hf O O O O O O O O O Hf O O O O Hf O O Hf Hf Hf O O Hf O Hf Hf O O O O O Hf O O Bi O Ca O O Bi Ca O O Ca Ca O Bi O O Bi O", "tags": "100001000111110101000100000111101001000111011101100111001001000100101010111212121111222121222211111122111121212122212122121122121111222222221122111111111111111111", "positions_angstrom": [[6.202, 7.0, 11.852], [2.27, 1.735, 8.363], [4.449, 5.534, 6.165], [8.019, 7.15, 5.172], [8.524, 3.012, 6.397], [10.156, 5.528, 10.317], [5.318, 6.712, 5.424], [0.569, 9.319, 8.613], [6.514, 10.289, 7.663], [2.81, 0.734, 9.58], [3.081, 1.787, 14.751], [5.901, 8.588, 9.778], [1.507, 2.306, 11.525], [3.713, 10.471, 12.269], [6.81, 8.898, 8.48], [8.696, 3.197, 13.87], [5.598, 1.404, 5.8], [8.351, 9.048, 9.117], [6.651, 0.181, 6.065], [6.735, 7.722, 7.37], [9.37, 0.597, 7.816], [1.504, 0.904, 10.568], [8.494, 4.187, 7.51], [1.124, 5.967, 8.288], [9.398, 8.479, 6.863], [2.342, 7.92, 7.141], [1.857, 1.486, 6.775], [9.738, 3.96, 10.141], [3.949, 0.689, 10.765], [1.923, 0.778, 15.293], [7.795, 3.2, 12.527], [7.057, 4.287, 8.21], [4.194, 5.375, 12.26], [2.818, 5.676, 6.071], [5.484, 4.293, 8.555], [2.955, 3.091, 11.351], [4.62, 2.615, 6.298], [8.17, 0.663, 5.628], [8.886, 5.684, 7.093], [6.11, 8.572, 11.402], [3.931, 1.092, 13.445], [7.332, 9.507, 11.796], [1.88, 10.378, 6.543], [2.372, 9.588, 12.455], [0.518, 3.197, 10.66], [1.075, 6.208, 9.904], [4.791, 5.529, 7.76], [3.634, 4.489, 10.992], [9.328, 0.08, 12.9], [1.972, 9.331, 7.776], [1.638, 6.504, 6.822], [8.49, 3.609, 11.09], [1.149, 1.898, 12.973], [5.75, 5.716, 12.788], [9.27, 1.555, 6.493], [6.573, 7.714, 5.75], [1.176, 7.619, 10.66], [0.367, 1.914, 6.216], [4.869, 4.063, 5.565], [7.215, 1.676, 12.328], [4.868, 2.918, 7.899], [9.285, 6.987, 6.211], [3.149, 9.836, 8.768], [6.616, 4.359, 12.646], [9.59, 3.572, 8.538], [6.321, 9.27, 5.278], [7.734, 0.201, 12.871], [9.541, 9.507, 8.119], [4.971, 4.338, 10.079], [3.066, 2.214, 5.978], [2.494, 5.506, 10.43], [0.346, 6.641, 5.82], [6.714, 1.55, 18.346], [8.586, 4.48, 19.767], [10.24, 0.47, 20.194], [3.229, 0.695, 22.29], [6.726, 0.509, 20.12], [8.478, 9.786, 21.812], [4.95, 9.397, 19.502], [6.727, 7.381, 23.825], [10.207, 1.732, 18.417], [3.495, 9.942, 17.796], [10.199, 8.475, 19.762], [5.606, 0.155, 15.699], [10.228, 5.942, 22.302], [3.224, 4.568, 23.775], [8.482, 3.278, 23.398], [4.171, 1.588, 16.018], [4.98, 8.529, 23.396], [4.31, 9.338, 15.145], [1.48, 7.058, 22.009], [4.977, 1.813, 22.005], [4.979, 7.06, 22.007], [3.226, 9.818, 23.758], [5.565, 6.188, 14.294], [8.501, 9.623, 19.663], [1.215, 0.466, 18.108], [1.547, 8.114, 18.125], [6.9, 1.984, 16.272], [10.249, 3.18, 19.829], [10.227, 7.38, 23.824], [3.229, 5.941, 22.302], [3.199, 0.556, 20.064], [1.438, 4.363, 19.746], [6.022, 10.23, 17.612], [10.271, 5.729, 20.179], [6.728, 5.945, 22.299], [3.235, 1.442, 18.17], [10.232, 2.128, 23.818], [8.035, 3.062, 18.49], [8.479, 8.532, 23.396], [8.693, 5.653, 18.164], [8.484, 4.537, 21.819], [1.483, 1.812, 22.0], [1.474, 9.784, 21.811], [6.79, 8.474, 19.836], [6.731, 9.824, 23.768], [3.224, 8.41, 20.013], [4.984, 9.785, 21.812], [10.233, 4.57, 23.776], [1.521, 9.612, 19.649], [3.229, 2.125, 23.825], [6.328, 5.582, 17.035], [1.277, 5.586, 18.188], [4.974, 4.534, 21.819], [4.978, 3.277, 23.4], [1.934, 2.996, 18.319], [6.729, 4.571, 23.77], [3.112, 6.854, 18.548], [6.88, 6.837, 18.486], [10.263, 6.984, 18.326], [3.08, 5.592, 20.083], [8.477, 7.061, 22.007], [10.23, 0.693, 22.292], [6.728, 2.131, 23.821], [1.479, 8.528, 23.396], [6.728, 0.695, 22.293], [3.231, 7.378, 23.828], [10.228, 9.822, 23.767], [8.48, 1.812, 22.005], [3.325, 5.927, 16.661], [4.922, 2.316, 18.611], [1.481, 3.277, 23.398], [1.479, 4.533, 21.816], [10.07, 2.763, 16.557], [8.166, 3.683, 16.099], [7.029, 10.38, 14.29], [3.036, 7.514, 11.939], [2.71, 3.343, 14.819], [4.976, 7.604, 18.346], [8.955, 8.234, 15.631], [0.337, 9.665, 11.53], [8.448, 8.18, 17.848], [6.921, 5.668, 20.104], [1.37, 4.522, 16.222], [10.281, 1.271, 14.616], [8.636, 0.497, 18.18], [2.317, 9.278, 16.022], [4.771, 9.165, 12.123], [10.341, 6.782, 16.239], [4.843, 4.815, 15.811], [10.299, 9.703, 15.699]]}, "structure_after_r2SCAN": {"cell_angstrom": [10.5, 10.5, 29.0], "elements": "O O Si O O O O O O Si Si O Si Si Si O O O Si O O O Si O O O Si Si O O Si O O O Si O Si O O Si O O O O O Si O Si O Si Si O O Si Si Si O O O O O Si O O O O Si Si O O O O Hf Hf O Hf O O Hf O Hf O O Hf Hf O Hf O Hf O O O O O O Hf O O O O O Hf O Hf O O Hf Hf O O Hf O O O O O O O O O Hf O O O O Hf O O Hf Hf Hf O O Hf O Hf Hf O O O O O Hf O O Bi O Ca O O Bi Ca O O Ca Ca O Bi O O Bi O", "tags": "100001000111110101000100000111101001000111011101100111001001000100101010111212121111222121222211111122111121212122212122121122121111222222221122111111111111111111", "positions_angstrom": [[6.348, 6.886, 11.765], [2.27, 1.735, 8.363], [4.449, 5.534, 6.165], [8.019, 7.15, 5.172], [8.524, 3.012, 6.397], [10.193, 5.488, 10.34], [5.318, 6.712, 5.424], [0.569, 9.319, 8.613], [6.514, 10.289, 7.663], [2.867, 0.743, 9.569], [3.512, 1.635, 14.654], [5.916, 8.504, 9.74], [1.575, 2.33, 11.516], [3.868, 10.399, 12.142], [6.81, 8.898, 8.48], [8.791, 3.152, 13.777], [5.598, 1.404, 5.8], [8.351, 9.045, 9.098], [6.651, 0.181, 6.065], [6.735, 7.722, 7.37], [9.37, 0.597, 7.816], [1.604, 0.903, 10.602], [8.494, 4.187, 7.51], [1.124, 5.967, 8.288], [9.398, 8.479, 6.863], [2.342, 7.92, 7.141], [1.857, 1.486, 6.775], [9.809, 3.911, 10.133], [4.076, 0.662, 10.658], [2.301, 0.669, 15.147], [7.867, 3.063, 12.477], [7.057, 4.287, 8.21], [4.281, 5.366, 12.257], [2.818, 5.676, 6.071], [5.484, 4.293, 8.555], [3.052, 3.057, 11.336], [4.62, 2.615, 6.298], [8.17, 0.663, 5.628], [8.886, 5.684, 7.093], [6.208, 8.459, 11.352], [4.18, 1.019, 13.256], [7.432, 9.401, 11.709], [1.88, 10.378, 6.543], [2.488, 9.582, 12.352], [0.652, 3.187, 10.536], [1.116, 6.163, 9.918], [4.791, 5.529, 7.76], [3.692, 4.474, 11.01], [9.47, 0.035, 12.741], [1.972, 9.331, 7.776], [1.638, 6.504, 6.822], [8.585, 3.448, 11.043], [1.164, 2.06, 12.973], [5.894, 5.606, 12.703], [9.27, 1.555, 6.493], [6.573, 7.714, 5.75], [1.239, 7.574, 10.66], [0.367, 1.914, 6.216], [4.869, 4.063, 5.565], [7.287, 1.535, 12.327], [4.868, 2.918, 7.899], [9.285, 6.987, 6.211], [3.149, 9.836, 8.768], [6.651, 4.196, 12.484], [9.59, 3.572, 8.538], [6.321, 9.27, 5.278], [7.876, 0.065, 12.809], [9.541, 9.507, 8.119], [5.009, 4.346, 10.072], [3.066, 2.214, 5.978], [2.532, 5.462, 10.441], [0.346, 6.641, 5.82], [7.388, 1.16, 18.174], [9.249, 4.129, 19.612], [10.948, 0.104, 20.003], [3.91, 0.318, 22.113], [7.402, 0.099, 19.953], [9.159, 9.41, 21.634], [5.685, 9.014, 19.359], [7.408, 7.005, 23.648], [10.928, 1.394, 18.24], [4.299, 9.732, 17.382], [10.835, 8.096, 19.588], [5.905, -0.246, 15.707], [10.909, 5.566, 22.124], [3.905, 4.192, 23.598], [9.162, 2.901, 23.221], [4.653, 1.376, 15.84], [5.66, 8.153, 23.218], [4.599, 9.127, 14.816], [2.16, 6.682, 21.832], [5.658, 1.437, 21.828], [5.66, 6.684, 21.83], [3.907, 9.442, 23.581], [5.866, 6.034, 14.228], [9.157, 9.275, 19.489], [1.886, 0.007, 17.88], [2.2, 7.768, 17.94], [7.446, 1.632, 16.163], [10.885, 2.829, 19.65], [10.908, 7.004, 23.647], [3.909, 5.565, 22.124], [3.837, 0.168, 19.868], [2.079, 4.021, 19.578], [6.73, 9.793, 17.515], [10.935, 5.379, 19.996], [7.408, 5.568, 22.122], [3.891, 1.117, 18.059], [10.913, 1.752, 23.641], [8.601, 2.733, 18.38], [9.159, 8.156, 23.219], [9.345, 5.29, 17.976], [9.164, 4.16, 21.642], [2.163, 1.436, 21.822], [2.155, 9.408, 21.634], [7.489, 8.066, 19.682], [7.412, 9.448, 23.59], [3.891, 8.087, 19.771], [5.665, 9.409, 21.635], [10.914, 4.194, 23.599], [2.142, 9.222, 19.516], [3.909, 1.748, 23.648], [6.931, 5.194, 16.86], [1.899, 5.218, 18.002], [5.655, 4.158, 21.642], [5.659, 2.901, 23.223], [2.508, 2.575, 18.204], [7.41, 4.195, 23.592], [3.769, 6.505, 18.356], [7.526, 6.453, 18.317], [10.916, 6.627, 18.149], [3.732, 5.235, 19.879], [9.158, 6.685, 21.83], [10.911, 0.317, 22.115], [7.409, 1.754, 23.644], [2.16, 8.152, 23.219], [7.409, 0.319, 22.116], [3.912, 7.002, 23.65], [10.909, 9.446, 23.59], [9.161, 1.436, 21.828], [3.912, 5.572, 16.503], [5.592, 1.929, 18.458], [2.162, 2.901, 23.22], [2.16, 4.157, 21.639], [10.628, 2.44, 16.436], [8.644, 3.407, 16.08], [7.274, 10.102, 14.227], [3.082, 7.473, 12.025], [3.236, 3.206, 14.669], [5.644, 7.247, 18.172], [9.447, 7.786, 15.452], [0.444, 9.6, 11.427], [9.096, 7.822, 17.645], [7.579, 5.3, 19.924], [1.817, 4.294, 15.991], [10.577, 0.975, 14.541], [9.333, 0.168, 18.019], [2.696, 9.144, 15.888], [4.85, 9.049, 12.008], [10.958, 6.435, 16.029], [5.387, 4.472, 15.626], [10.739, 9.29, 15.246]]}, "run_times": ["melt and quench of 2 cells with the learned potential PET-MAD, 64 runs (162 atoms): 3,067 to 6,773 s each on 4 vCPUs (AMD EPYC, Intel Xeon).", "r²SCAN relaxation, 128 runs (162 atoms): 112 to 903 s each on 16 vCPUs (AMD EPYC, Intel Xeon).", "HSE06 single point, 4 runs (162 atoms): 463 to 796 s each on 16 vCPUs (AMD EPYC)."]}